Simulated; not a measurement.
{"formula": "LiY5S8", "space_group": "I-4", "property": "spin–orbit splittings at the band edges", "method": {"name": "r²SCAN with spin–orbit coupling", "program": "dft", "known_error": "In our tests on 11 semiconductors with no atom heavier than tellurium, r²SCAN's split-off energies were typically 5% under the measured ones (in Carrier and Wei, arXiv:cond-mat/0403409), while its gaps are usually too narrow, and its spin splittings have had only one test against measurement (Sakano et al., arXiv:1205.3005)."}, "notes": ["The bands, and so the gap, were made self-consistent with spin–orbit coupling, with no atom moved.", "The remaining notes are on the crystal's structure and ground state.", "The gap in r²SCAN is typically 20 to 30% too narrow, by our tests."], "values": {"r²SCAN_gap_without_the_coupling_eV": 2.4, "r²SCAN_gap_with_the_coupling_eV": 2.36, "valence_top_at": "Γ", "conduction_bottom_at": "Γ", "valence_split_off_energy_eV": 0.12, "valence_spin_splitting_meV": 0, "valence_spin_splitting_coefficient_α_eV_Å": "under 0.05", "conduction_spin_splitting_meV": 0, "conduction_spin_splitting_coefficient_α_eV_Å": "under 0.05"}, "structure": {"cell": {"a": 8.294, "c": 8.351}, "sites": [["Li", "2a", 0, 0, 0], ["Y", "2c", 0, 0.5, 0.25], ["Y", "8g", 0.1326, 0.2537, 0.6293], ["S", "8g", 0.0685, 0.3157, 0.947], ["S", "8g", 0.0705, 0.1856, 0.3164]], "relaxed_in": "r²SCAN", "starting_structure": "a calculated one from the Alexandria database"}, "ground_state": {"method": "r²SCAN", "program": "dft", "energy_above_hull_meV_per_atom": 46, "magnetic_order": "none"}, "notes_on_the_results": {"notes": ["Without the coupling, the valence edge at Γ has three levels within 69 meV. With it, the second pair of levels there lies 35 meV lower than the first, and the third 156 meV lower. That fits one threefold level which the crystal field has split, with a split-off energy of 124 meV, though the levels' orbitals weren't examined.", "Without the coupling, the conduction edge isn't a threefold level that lies clear of the other bands, so it gets no split-off energy.", "Spins at the valence edge: the band's two branches lie within 1 meV of each other. Near Γ they have no splitting that is linear in k, or one with a coefficient under 0.05 eV Å.", "Spins at the conduction edge: the band's two branches lie within 1 meV of each other. Near Γ they have no splitting that is linear in k, or one with a coefficient under 0.05 eV Å. The fit gives about 0.030, which is too small to be resolved here."]}, "run_times": {"this_property": ["r²SCAN+SOC single point with band energies (14 atoms, 32 k-points, with a search for the band edges over many further k-points): 37 s on 16 vCPUs (Intel Xeon)."]}}